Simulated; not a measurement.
{"formula": "Sn2IF3", "space_group": "C222_1", "property": "refractive index and optical absorption", "method": {"name": "r²SCAN by independent particles, moved to HSE06's gap, without excitons, local fields, phonons or spin–orbit coupling", "program": "dft", "known_error": "In our tests on 54 crystals with direct gaps over 1.2 eV, it missed the refractive index measured below the gap by 3% on average, while Abbe numbers were about a quarter too high, and absorption near the edge was often only half the measured."}, "notes": ["If p, d or f levels of I form a band edge, spin–orbit coupling mixes them, which can brighten a weak or forbidden transition, though not one that parity forbids, and can shrink the spread between polarisations.", "The onsets share the error of HSE06's gap. In our tests on 31 oxides and halides of Zn, Cd, Ga, In, Ge, Sn or Sb, HSE06's gap was nearly always narrower than the measured one, by 0.55 eV on average.", "The remaining notes are on the crystal's structure and ground state.", "The gap of a halide in r²SCAN is typically 25 to 35% too narrow, by our tests.", "With spin–orbit coupling a gap in r²SCAN is usually too narrow, so it needn't be nearer the real one than the gap without."], "caution": "Some of these results are doubtful; see the notes after them.", "values": {"refractive_index_at_long_wavelengths": 2.13, "electronic_permittivity": 4.53, "refractive_index_at_589_nm": 2.25, "refractive_index_at_589_nm_by_polarisation": {"along a": 2.31, "along b": 2.14, "along c": 2.3}, "birefringence_at_long_wavelengths": 0.124, "birefringence_at_589_nm": 0.17, "abbe_number": 12, "onset_of_direct_absorption_at_1_per_μm_eV": 3.55, "onset_above_band_gap_eV": 0.26, "onset_of_direct_absorption_at_10_per_μm_eV": 3.96, "direct_absorption_at_589_nm_per_μm": 0, "efficiency_of_an_ideal_solar_cell_0.5_μm_thick_by_direct_absorption_percent": 1.0}, "structure": {"cell": {"a": 4.418, "b": 14.121, "c": 9.008}, "sites": [["Sn", "8c", 0.0528, 0.141, 0.0382], ["I", "4b", 0, 0.4989, 0.25], ["F", "4b", 0, 0.2068, 0.25], ["F", "8c", -0.0079, 0.2884, 0.9591]], "relaxed_in": "r²SCAN", "starting_structure": "a calculated one from the Materials Project"}, "ground_state": {"method": "r²SCAN", "program": "dft", "energy_above_hull_meV_per_atom": 0, "magnetic_order": "none"}, "notes_on_the_results": {"notes": ["Every transition is moved up by 0.45 eV, which makes the least direct gap 3.46 eV, as in HSE06. The band gap in HSE06 is 3.29 eV, and without phonons nothing is absorbed between the two.", "The transition across r²SCAN's least direct gap, at Γ, is forbidden or nearly so: its Kane energy 2|p|²/m is under 0.01 eV. The first transition at that point whose mean Kane energy is 1 eV or more lies 0.17 eV higher.", "Some polarisation reaches 1 per μm at 3.53 eV, and at 3.65 eV all of them do, a spread of 0.13 eV. By axis, it is first reached at 3.64 eV along a, 3.65 eV along b and 3.53 eV along c.", "Up to 10 eV, the mean ε₂, smoothed, has peaks of 8.8 at 5.2 eV and 3.0 at 8.4 eV.", "Spin–orbit coupling, which is left out, narrows the least direct gap by 0.12 eV, and may move the onsets by as much."]}, "run_times": {"this_property": ["HSE06 single point with band energies (12 atoms, 45 k-points, bands at 10 k-points): 67 s on 16 vCPUs (AMD EPYC).", "r²SCAN single point with independent-particle optics, 2 runs (12 atoms, 81 k-points): 23 s (1 k-point for the optics, 24 empty bands) and 4.8 min (53 empty bands) on 4 vCPUs (AMD EPYC).", "Together these used 39 vCPU-minutes."]}}